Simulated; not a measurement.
{"material": "amorphous Hf₆₅Ta₂₆Si₉ oxide", "family": "amorphous high-κ oxides", "design": {"base": "Hf", "second": "Ta", "second_percent": 26, "third": "Si", "third_percent": 9, "fourth": null, "fourth_percent": 0, "nitrogen": 0}, "nominal_atomic_percent": {"Hf": 20.77, "O": 68.05, "Si": 2.88, "Ta": 8.31}, "method": "The learned potential PET-MAD-S 1.6 cooled 6 melts of about 98 atoms (starting temperature 4100 to 4500 K) at 90 to 99 K/ps, with its pressure corrected to DFT's, to 45% of their starting temperature, and then to 300 K in a few ps. r²SCAN+rVV10 then relaxed each glass's atoms and volume at 0 K. Springs kept the hot anions from pairing. So fast a quench leaves more disorder than a real glass has, and the composition may really crystallise or unmix. VASP then calculated the cells in r²SCAN+rVV10 at one k-point, without spin. A cell counts as relaxed if no force is over 0.15 eV/Å. A learned potential proposes how the ions follow a strain or a field, and directions in which it slides are pinned. That can leave one cell's modulus a fifth too high. The moduli are Voigt's averages, an upper bound. Neighbours are counted within 1.32 times the cation's usual distance to its three nearest anions, and their means are over the cations. The mean bond length averages each kind of bond's median. The formation energy is from the elements' crystals and molecules, whose runs had their own cutoff and k-meshes, with no correction. The electrons' responses are plain r²SCAN's. The spectrum is of independent electrons on a finer mesh, with the empty bands raised by HSE06's shift. Tauc's line is fitted where α is 30,000 to 200,000 per cm, and no gap is given where it ends well below the cells' lowest transitions. The index is at 633 nm, from ε∞ in a finite field, with that spectrum's dispersion.", "check_against_measurements": {"summary": "Against measurements on dense films and bulk glasses of oxides and oxynitrides, this method's mean error, and its root-mean-square error in a change, were: density 1% low and 5% (45 cases); Young's modulus 18% low and 21% (29 cases); index 1% high and 3% (34 cases); dielectric constant κ 3% low and 37% (76 cases); Tauc gap 13% low and 23% (31 cases, and 1 with no value). Over amorphous materials of all sorts, they were 1% high and 2% for 50 bond lengths, and 1% high and 13% for 53 coordination numbers. No formation energy or thermal conductivity was compared.", "properties": {"density": {"bar": "met", "least_change_taken_as_resolved": "12%"}, "Young's modulus": {"bar": "missed, with an error in a change of 21% (23% among films), against a bar of 11% and 64% for predicting no change", "least_change_taken_as_resolved": "26%"}, "refractive index": {"bar": "missed, with an error in a change of 4.1% among films, against a bar of 3.5% and 19% for predicting no change", "least_change_taken_as_resolved": "7%"}, "dielectric constant κ": {"bar": "missed, with an error in a change of 37% (45% among films), against a bar of 15% and 90% for predicting no change", "least_change_taken_as_resolved": "57%"}, "Tauc gap": {"bar": "missed, with an error in a change of 23%, against a bar of 9% and 39% for predicting no change", "least_change_taken_as_resolved": "26%"}, "mean bond length": {"bar": "missed, with an error in a change of 2.7% among films, against a bar of 2% and 22% for predicting no change", "least_change_taken_as_resolved": "4%"}, "mean coordination number": {"bar": "missed, with an error in a change of 13% (15% among films), against a bar of 10% and 69% for predicting no change", "least_change_taken_as_resolved": "17%"}}}, "density_g_per_cm3": {"mean": 8.194, "standard_error": 0.098, "cells": 6}, "youngs_modulus_gpa": {"mean": 112.32, "standard_error": 5.803, "cells": 6}, "refractive_index": {"mean": 2.03, "standard_error": 0.016, "cells": 4}, "static_dielectric_constant": {"mean": 17.354, "standard_error": 1.02, "cells": 4}, "tauc_gap_ev": {"mean": 4.986, "standard_error": 0.038, "cells": 4}, "mean_coordination": {"mean": 5.926, "standard_error": 0.049, "cells": 6}, "mean_bond_length_angstrom": {"mean": 2.042, "standard_error": 0.004, "cells": 6}, "formation_energy_ev_per_atom": {"mean": -3.442, "standard_error": 0.006, "cells": 6}, "reuss_lower_bound_on_youngs_modulus_gpa": 84.857, "neighbours": {"Hf": {"O": {"number": 6.27, "median_distance_angstrom": 2.106}}, "O": {"Hf": {"number": 1.912, "median_distance_angstrom": 2.106}, "Si": {"number": 0.182, "median_distance_angstrom": 1.633}, "Ta": {"number": 0.69, "median_distance_angstrom": 1.974}}, "Si": {"O": {"number": 4.056, "median_distance_angstrom": 1.633}}, "Ta": {"O": {"number": 5.75, "median_distance_angstrom": 1.974}}}, "spectrum": {"note": "Near and below the gap it includes the defect states that so fast a quench leaves.", "photon_energy_ev": [4.0, 4.5, 5.0, 5.5, 6.0, 6.5, 7.0, 7.5, 8.0], "epsilon_2": [0.0, 0.001, 0.025, 0.331, 1.072, 2.298, 3.486, 4.392, 4.708]}, "notes_on_the_results": {"remarks": ["HSE06's highest filled and lowest empty levels at Γ, which may be a defect's, lie 4.91, 4.64, 4.88, 4.98 eV apart in the cells. It puts the six levels on each side of the gap 1.10 eV further apart, on average, than r²SCAN does.", "Tauc's line is fitted to the cells' mean r²SCAN spectrum of independent electrons, raised by that much, where α is 30,000 to 200,000 cm⁻¹. α first reaches 10,000 cm⁻¹ at 5.15 eV and 100,000 cm⁻¹ at 5.90 eV.", "The cells' own indices are 2.055, 2.051, 1.985, 2.028, and those cells' mean density is 8.181 g/cm³."]}, "run_times": ["melt and quench on the learned potential PET-MAD-S 1.6 (with VASP's single points, to correct its pressure), 6 runs (97 to 100 atoms): 5,859 to 12,760 s each on 4 vCPUs (AMD EPYC).", "r²SCAN+rVV10 relaxation in VASP, 6 runs (97 to 100 atoms): 338 to 786 s each on 16 vCPUs (AMD EPYC, Intel Xeon).", "r²SCAN response to a field in VASP, 4 runs (97 to 100 atoms): 1,184 to 1,733 s each on 16 vCPUs (AMD EPYC, Intel Xeon).", "r²SCAN+rVV10 force constants in VASP, 4 runs (97 to 100 atoms): 694 to 734 s each on 16 vCPUs (AMD EPYC).", "r²SCAN+rVV10 elastic constants in VASP, 6 runs (97 to 100 atoms): 855 to 2,140 s each on 16 vCPUs (AMD EPYC, Intel Xeon).", "HSE06 levels in VASP, 4 runs (97 to 100 atoms): 276 to 430 s each on 16 vCPUs (AMD EPYC, Intel Xeon).", "r²SCAN optical spectrum in VASP, 4 runs (97 to 100 atoms): 651 to 846 s each on 16 vCPUs (AMD EPYC).", "r²SCAN response to a field in VASP (again, by damped steps, as the Born charges had missed their sum rule) (100 atoms): 3,059 s on 16 vCPUs (AMD EPYC)."]}